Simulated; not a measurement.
{"formula": "Sr3NF3", "space_group": "Pm-3m", "property": "surface energy and band edges", "of": {"face": "(2 1 0)", "terminations": ["F (out of SrF2), with SrF (out of Sr2NF) at 1.15 Å and SrF2 at 2.30 Å beneath it as cut", "SrN (out of Sr2NF), with SrF (out of SrF2) at 1.15 Å and Sr2NF at 2.30 Å beneath it as cut"]}, "method": {"name": "r²SCAN on a slab, with HSE06 for the band edges that are marked so", "program": "dft", "known_error": "In our tests on ten faces, ionisation energies were on average 0.4 eV off in HSE06 and 0.8 in r²SCAN, and up to 1.1 and 1.7 too low (MgO), and seven faces' affinities 0.3 and 0.4 eV off on average, and up to 0.9 and 1.2; the surface energy is untested."}, "notes": ["The band edges are the crystal's own, and leave out the face's states in the gap, which either side may hold.", "The cut isn't flat, but goes round some atoms.", "The cut breaks 10.1 Sr–F (2.57 Å) and 5.1 Sr–N (2.57 Å) bonds per nm², for the two new faces together.", "The slab's two sides differ, so its energy and stress are their means, and any pair of numbers is in the order of the terminations.", "The slab is bare and stoichiometric. A learned potential (PET-OMat) chose its cut and starting positions, from which r²SCAN relaxed it, with its middle held. A reconstruction may have been missed.", "The remaining notes are on the crystal's structure and ground state.", "The gap in r²SCAN is typically 20 to 30% too narrow, by our tests."], "caution": "Some of these results are doubtful; see the notes after them.", "values": {"mean_surface_energy_J_per_m2": 0.67, "ionisation_energy_eV": [3.03, 2.14], "electron_affinity_eV": [1.52, 0.62], "ionisation_energy_hse06_eV": [3.52, 2.5], "electron_affinity_hse06_eV": [1.26, 0.24], "empty_surface_states_below_conduction_bottom_eV": 0.82, "mean_tensile_surface_stress_averaged_over_directions_N_per_m": 0.8, "outer_atoms_move_out_from_slab_middle_A": [{"F": -0.32}, {"Sr": -0.03, "N": -0.27}]}, "structure": {"cell": {"a": 5.144}, "sites": [["Sr", "3c", 0, 0.5, 0.5], ["N", "1b", 0.5, 0.5, 0.5], ["F", "3d", 0.5, 0, 0]], "relaxed_in": "r²SCAN", "starting_structure": "a guess, made by putting other elements into another crystal's structure, and relaxing or resizing it with learned potentials", "slab": {"atoms": 56, "thickness_A": 18.4, "surface_cell": {"a": 5.14, "b": 11.5, "gamma": 90.0}}}, "ground_state": {"method": "r²SCAN", "program": "dft", "energy_above_hull_meV_per_atom": 86, "magnetic_order": "none"}, "notes_on_the_results": {"notes": ["Relaxing moves Sr atoms by up to 1.1 Å, so the values are of a face that has rearranged, and may no longer end as it was cut.", "The lowest of the face's empty states lies only 1.45 eV under the lower of the two vacuum levels. If it's on that side, it may reach well outside the face.", "Another cut of this face gives 0.7 J/m², as the mean of its two sides.", "Another cut of this face gives 0.78 J/m²."]}, "run_times": {"this_property": ["The learned potential PET-OMat, first guess at the structure, which DFT may not use (7 atoms): 11 s on 4 vCPUs (AMD EPYC).", "The learned potential PET-OMat, screening and relaxations of candidate slabs, 3 runs (at most 128 atoms): from 53 s (1 face) to 3.4 min (7 faces) on 16 vCPUs (AMD EPYC), summing to 5.3 min.", "r²SCAN single point, 14 runs: from 5 s (7 atoms, 80 k-points) to 78 s (35 atoms, 8 k-points, cell with vacuum) on 4 vCPUs (Intel Xeon), summing to 7.3 min.", "r²SCAN single point, 12 runs (cell with vacuum): from 28 s (35 atoms, 8 k-points) to 3.3 min (56 atoms, 55 k-points) on 16 vCPUs, summing to 14 min.", "r²SCAN relaxation in a fixed cell, 10 runs (cell with vacuum): from 12 s (28 atoms, 16 k-points, 5 steps) to 5.0 min (112 atoms, 6 k-points, 5 steps) on 16 vCPUs, summing to 13 min.", "r²SCAN single point with band energies, 5 runs (cell with vacuum): from 29 s (28 atoms, 36 k-points, bands at 17 k-points) to 5.7 min (112 atoms, 9 k-points, bands at 12 k-points) on 16 vCPUs (Intel Xeon), summing to 13 min.", "r²SCAN single point with band energies, 2 runs (7 atoms, bands at 1 k-point): 4 s (5×5×5 k-mesh) and 5 s (54 k-points) on 4 vCPUs (Intel Xeon).", "HSE06 single point, 6 runs: from 9 s (7 atoms, 5×5×5 k-mesh) to 8.0 min (70 atoms, 4 k-points, cell with vacuum) on 16 vCPUs, summing to 16 min.", "Together these used 17 vCPU-hours.", "These runs were for 5 cuts of its faces together."]}}